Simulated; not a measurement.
{"formula": "Sr2Ni5Ge4", "space_group": "Fmmm", "property": "electric field gradients and quadrupole couplings", "method": {"name": "r²SCAN", "program": "our DFT code", "known_error": "In our tests on 74 crystals, 83 quadrupole couplings of various elements lay typically 10% from the measured ones, and within 25% four times in five, though small ones can be far off."}, "notes": ["The gradients are for atoms at rest. Vzz is the tensor's principal value of largest size. A coupling is the size of eQVzz/h, for the isotope's tabulated quadrupole moment Q (Stone, IAEA, INDC(NDS)-0833, 2021). A site's number counts its element's sites in the structure's order."], "caution": "Some of these results are doubtful; see the notes after them.", "values": {"sites": {"Sr": {"Vzz_1e21_V_per_m2": 5.33, "asymmetry": 0.47, "isotope": "87Sr", "quadrupole_coupling_size_MHz": 39.3, "highest_NQR_line_MHz": 6.44}, "Ni1": {"Vzz_1e21_V_per_m2": -2.34, "asymmetry": 0.34, "isotope": "61Ni", "quadrupole_coupling_size_MHz": 9.16, "highest_NQR_line_MHz": 4.67}, "Ni2": {"Vzz_1e21_V_per_m2": -2.84, "asymmetry": 0.25, "isotope": "61Ni", "quadrupole_coupling_size_MHz": 11.1, "highest_NQR_line_MHz": 5.62}, "Ni3": {"Vzz_1e21_V_per_m2": 0.4, "asymmetry": 0.62, "isotope": "61Ni", "quadrupole_coupling_size_MHz": 1.58, "highest_NQR_line_MHz": 0.838}, "Ge": {"Vzz_1e21_V_per_m2": -7.95, "asymmetry": 0.89, "Vzz_axis": "at 38° to its shortest bond (to Ni)", "isotope": "73Ge", "quadrupole_coupling_size_MHz": 37.7, "highest_NQR_line_MHz": 5.85}}}, "structure": {"cell": {"a": 5.545, "b": 10.107, "c": 13.495}, "sites": [["Sr", "8i", 0, 0, 0.3614], ["Ni", "4a", 0, 0, 0], ["Ni", "8e", 0.25, 0.25, 0], ["Ni", "8f", 0.25, 0.25, 0.25], ["Ge", "16m", 0, 0.161, 0.1265]], "relaxed_in": "r²SCAN", "starting_structure": "a calculated one from the Alexandria database"}, "ground_state": {"method": "r²SCAN", "program": "our DFT code", "energy_above_hull_meV_per_atom": 69, "magnetic_order": "none"}, "notes_on_the_results": {"notes": ["By Löwdin's projections, Ge's p orbital along the axis of Vzz holds 1.10 electrons, and the two across it 1.00 each on average. These counts move charge from anions to cations, so they compare only between sites with like neighbours, and to about 0.03 electron. In our tests an imbalance of under 0.2 electron followed the gradient poorly.", "The gradient at Ni1, Ni2 and Ni3 is less sure than the known error says. In our repeats of gradients over 0.3 × 10²¹ V/m² that passed our other checks, our DFT code's and VASP's sizes differed by over a quarter at 17 of 48 sites of Ni and 12 of 44 of Ir, against 4% of all others.", "At Sr, Ni1, Ni2 and Ni3, a coarser mesh of k-points may change the gradient by up to a quarter, or by 0.04 × 10²¹ V/m² where it is small.", "Where the asymmetry is near 1, Vzz's sign and axis say little.", "The remaining notes are on the crystal's structure and ground state.", "Another structure of this formula, one built by analogy with a form of Ba₂Ni₅Ge₄, in space group C2/m, lies 63 meV per atom below the crystal."]}, "run_times": {"this_property": ["Our DFT code, r²SCAN single point with electric field gradients (11 atoms, 1,152 k-points): 55 s on 16 vCPUs (Intel Xeon).", "Our DFT code, r²SCAN single point with electric field gradients (11 atoms, 480 k-points): 59 s on 4 vCPUs (Intel Xeon).", "Our DFT code, r²SCAN single point (11 atoms, 480 k-points): 5.3 min on 4 vCPUs (Intel Xeon).", "Together these used 40 vCPU-minutes."]}}